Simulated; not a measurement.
{"formula": "NbV3Te8", "space_group": "Cm", "property": "band gap", "method": {"name": "HSE06, without phonons or spin–orbit coupling", "program": "dft", "known_error": "In our tests HSE06 left no gap in two magnets that are measured to have one of about 1 eV or more."}, "notes": ["The calculation keeps the crystal's symmetry, so it could miss a gap that needs orbitals or charges to order, or atoms to pair.", "The remaining notes are on the crystal's structure and ground state.", "r²SCAN+rVV10 can give a metal moments that are too large, or that the real one lacks, and can choose the wrong order."], "caution": "Some of these results are doubtful; see the notes after them.", "values": {"band_gap_eV": 0.0}, "structure": {"cell": {"a": 12.617, "b": 7.323, "c": 8.202, "beta": 121.15}, "sites": [["Nb", "2a", 0, 0, 0], ["V", "2a", 0.4854, 0, 0.0042], ["V", "4b", 0.2576, 0.2249, 0.0049], ["Te", "2a", 0.2436, 0, 0.738], ["Te", "2a", 0.2543, 0, 0.263], ["Te", "2a", 0.7412, 0, 0.2231], ["Te", "2a", 0.7443, 0, 0.7633], ["Te", "4b", 0.0011, 0.2543, 0.26], ["Te", "4b", 0.003, 0.2572, 0.7597]], "relaxed_in": "r²SCAN+rVV10", "starting_structure": "a calculated one from the Alexandria database"}, "ground_state": {"method": "r²SCAN+rVV10", "program": "dft", "energy_above_hull_meV_per_atom": 80, "band_gap_eV": 0.0, "band_gap_with_spin_orbit_eV": 0.0, "magnetic_order": "antiferromagnetic", "kind_of_order_is_decided_in_this_method": false}, "notes_on_the_results": {"notes": ["HSE06's state is the lower of two that were found with the d or f orbitals filled differently, by 4 meV per atom.", "The remaining notes are on the crystal's structure and ground state.", "The crystal's structure is within 0.1 Å of space group R3m.", "The crystal's relaxation began in space group R-3m with 12 atoms in the primitive cell, and didn't keep that symmetry.", "The magnetic order is undecided, since the lowest states are too close to rank with confidence.", "Against the structure on which the magnetic orders were first compared, the lowest one's relaxation strains the crystal by up to 1.1% and shifts atoms by up to 0.21 Å."]}, "run_times": {"this_property": ["HSE06 single point with band energies, 2 runs (24 atoms, 24 k-points, bands at 7 k-points, spin-polarised): 5.5 to 5.8 min each on 32 vCPUs (AMD EPYC).", "PBEsol+U single point, 6 runs (24 atoms, 6 k-points, spin-polarised): 18 to 88 s each on 4 vCPUs (AMD EPYC), summing to 4.0 min.", "PBEsol+U search for the lowest filling of the orbitals (24 atoms, 6 k-points, spin-polarised, light settings): 17 min on 4 vCPUs (AMD EPYC).", "PBEsol+U single point (24 atoms, 6 k-points, spin-polarised): 10 min on 4 vCPUs (AMD EPYC).", "Together these used 8.1 vCPU-hours."]}}